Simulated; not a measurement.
{"formula": "K3IrF6", "space_group": "P2_1/c", "property": "electric field gradients and quadrupole couplings", "method": {"name": "r²SCAN", "program": "dft", "known_error": "These runs use's own PAW data, which differ from the ground state's."}, "notes": ["The gradients are for atoms at rest. Vzz is the tensor's principal value of largest size. A coupling is the size of eQVzz/h, for the isotope's tabulated quadrupole moment Q (Stone, IAEA, INDC(NDS)-0833, 2021). A site's number counts its element's sites in the structure's order.", "Spin–orbit coupling is left out, which can move the gradients at and beside Ir. In our tests it moved some heavy elements' by next to nothing, and Bi's in Bi₂Se₃ by over half.", "The remaining notes are on the crystal's structure and ground state.", "In our tests on compounds of Rh, Ir, Pd, Pt or Au with oxygen or a halogen, the gap in r²SCAN was typically 30 to 50% narrower than HSE06's, which may itself be too wide.", "With spin–orbit coupling a gap in r²SCAN is usually too narrow, so it needn't be nearer the real one than the gap without."], "structure": {"cell": {"a": 6.076, "b": 6.374, "c": 10.565, "beta": 124.47}, "sites": [["K", "2a", 0, 0, 0], ["K", "4e", 0.2692, 0.0597, 0.7503], ["Ir", "2d", 0.5, 0, 0.5], ["F", "4e", 0.1816, 0.0397, 0.2819], ["F", "4e", 0.277, 0.6759, 0.046], ["F", "4e", 0.3935, 0.2356, 0.0586]], "relaxed_in": "r²SCAN", "starting_structure": "a calculated one from the Alexandria database"}, "values": {"sites": {"K1": {"Vzz_1e21_V_per_m2": 0.66, "asymmetry": 0.65, "isotope": "39K", "quadrupole_coupling_size_MHz": 0.967, "highest_NQR_line_MHz": 0.516}, "K2": {"Vzz_1e21_V_per_m2": -1.23, "asymmetry": 0.47, "isotope": "39K", "quadrupole_coupling_size_MHz": 1.79, "highest_NQR_line_MHz": 0.928}, "Ir": {"Vzz_1e21_V_per_m2": 1.58, "asymmetry": 0.63, "Vzz_axis": "at 66° to its shortest bond (to F)", "isotope": "191Ir", "quadrupole_coupling_size_MHz": 31.1, "highest_NQR_line_MHz": 16.6}, "F1": {"Vzz_1e21_V_per_m2": 14.4, "asymmetry": 0.02}, "F2": {"Vzz_1e21_V_per_m2": 14.2, "asymmetry": 0.06}, "F3": {"Vzz_1e21_V_per_m2": 14.3, "asymmetry": 0.07}}}, "ground_state": {"method": "r²SCAN", "program": "dft", "energy_above_hull_meV_per_atom": 13, "magnetic_order": "none"}, "notes_on_the_results": {"notes": ["By Löwdin's projections in the DFT code, Ir's d orbitals hold 7.16 electrons, and dxy + dx²−y² − (dxz + dyz)/2 − dz² is +0.03, with z along the axis of Vzz. These counts move charge from anions to cations, so they compare only between sites with like neighbours, and to about 0.03 electron. A positive imbalance makes Vzz more positive, but uneven p orbitals, which aren't counted, often outweigh it.", "The gradient at Ir is less sure than the known error says.", "The remaining notes are on the crystal's structure and ground state.", "The crystal lies 13 meV per atom above another structure of this formula, one built by analogy with a form of K₃IrCl₆, in space group P2_1/c too but with its atoms arranged differently."]}, "run_times": {"this_property": ["r²SCAN single point with electric field gradients (20 atoms, 120 k-points): 63 s on 4 vCPUs (Intel Xeon).", "r²SCAN single point (20 atoms, 120 k-points): 11 s on 16 vCPUs (Intel Xeon).", "Together these used 7.1 vCPU-minutes."]}}